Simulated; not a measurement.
{"formula": "C8H6N2O", "space_group": "P2_1/c", "property": "refractive index and optical absorption", "method": {"name": "r²SCAN+rVV10 by independent particles, moved to HSE06's gap, without excitons, local fields, phonons or spin–orbit coupling", "program": "dft", "known_error": "In our tests on three crystals of molecules or rare-gas atoms the refractive index was 6 to 9% too high, partly because their relaxed cells are denser than the measured ones."}, "notes": ["Local fields, which are strong in a molecule or a molecular ion, would lower the index most along its bonds, and can halve the birefringence, though they hardly changed a carbonate's.", "The onsets rest on HSE06's gap, which is too narrow in such crystals, and leave out excitons, which lower a real edge and so take back much of that error, or reverse it. In our two tests, that gap lay 0.3 and 0.4 eV above the measured edge of absorption.", "Coordinates of k are in the reciprocal axes of the conventional cell.", "The remaining notes are on the crystal's structure and ground state.", "In a crystal of molecules, the gap in r²SCAN+rVV10 was typically 35 to 45% narrower than by G₀W₀ in our tests."], "structure": {"cell": {"a": 3.816, "b": 12.139, "c": 13.722, "beta": 88.42}, "sites": [["C", "4e", -0.0138, 0.1529, 0.4108], ["C", "4e", 0.0207, 0.5095, 0.2113], ["C", "4e", 0.071, 0.0457, 0.38], ["C", "4e", 0.1895, 0.7236, 0.1499], ["C", "4e", 0.1984, 0.5801, 0.2732], ["C", "4e", 0.2832, 0.6879, 0.2429], ["C", "4e", 0.3065, 0.5436, 0.3685], ["C", "4e", 0.4661, 0.7438, 0.8093], ["H", "4e", 0.044, 0.5725, 0.7631], ["H", "4e", 0.0649, 0.1812, 0.4819], ["H", "4e", 0.2142, -0.0085, 0.4275], ["H", "4e", 0.2542, 0.6934, 0.6267], ["H", "4e", 0.4324, 0.0972, 0.0107], ["H", "4e", 0.4584, 0.1607, 0.7114], ["O", "4e", 0.2576, 0.0512, 0.9007], ["N", "4e", 0.4418, 0.225, 0.1047], ["N", "4e", 0.475, 0.6211, 0.4223]], "relaxed_in": "r²SCAN+rVV10", "starting_structure": "a measured one from the Crystallography Open Database"}, "values": {"refractive_index_at_long_wavelengths": 1.87, "electronic_permittivity": 3.51, "refractive_index_at_589_nm": 1.95, "refractive_index_at_589_nm_by_polarisation": {"at 25° from a": 1.58, "along b": 2.01, "at 23° from c": 2.2}, "birefringence_at_long_wavelengths": 0.529, "birefringence_at_589_nm": 0.618, "abbe_number": 15, "onset_of_direct_absorption_at_1_per_μm_eV": 4.24, "onset_above_band_gap_eV": 0.27, "onset_of_direct_absorption_at_10_per_μm_eV": 4.26, "direct_absorption_at_589_nm_per_μm": 0, "efficiency_of_an_ideal_solar_cell_0.5_μm_thick_by_direct_absorption_percent": 0.0}, "ground_state": {"method": "r²SCAN+rVV10", "program": "dft", "energy_above_hull_meV_per_atom": 232, "magnetic_order": "none"}, "notes_on_the_results": {"notes": ["Every transition is moved up by 0.83 eV, which makes the least direct gap 4.24 eV, as in HSE06. The band gap in HSE06 is 3.98 eV, and without phonons nothing is absorbed between the two.", "The transition across r²SCAN+rVV10's least direct gap, at the zone-boundary point k = (0, 0.5, 0.5), is forbidden or nearly so: its Kane energy 2|p|²/m is under 0.01 eV. The first transition at that point whose mean Kane energy is 1 eV or more lies 0.11 eV higher. But absorption is strong just above that gap, so the transition across the least direct gap doesn't describe the edge.", "The polarisations' onsets lie close together: their spread, from where one reaches 1 per μm to where all do, is 0.04 eV.", "Up to 11 eV, the mean ε₂, smoothed by 0.1 eV, has peaks of 8.1 at 4.5 eV, 5.5 at 5.9 eV, 2.3 at 7.8 eV and 0.85 at 9.2 eV.", "The remaining notes are on the crystal's structure and ground state.", "Its volume ends 7% smaller than in the measured structure from which it began. The calculation leaves out thermal and zero-point expansion."]}, "run_times": {"this_property": ["HSE06 single point with band energies (68 atoms, 10 k-points, bands at 8 k-points): 64 s on 16 vCPUs (Intel Xeon).", "r²SCAN+rVV10 single point with independent-particle optics (68 atoms, 28 k-points, 14-point k-mesh for the optics, 266 bands, k·p interpolation between the k-points): 69 s on 16 vCPUs (Intel Xeon).", "r²SCAN+rVV10 single point with independent-particle optics (68 atoms, 28 k-points, 1 k-point for the optics, 94 empty bands): 17 s on 16 vCPUs (AMD EPYC).", "Together these used 40 vCPU-minutes."]}}